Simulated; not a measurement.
{"material": "Al5Mo", "structure_type": "space group R-3c", "space_group": "R-3c (167)", "method": "Plane-wave PAW DFT, on a perfect, fully ordered crystal. r²SCAN, PBEsol and RPBE each relaxed it at 0 K within its space group, and searched its primitive cell for a lower electronic or magnetic state. Each keeps its own lattice. The main method is r²SCAN, whose lattice and moments any further method takes, with no such search. Spin–orbit coupling is left out unless it's named. The linearised Boltzmann equation was solved with harmonic phonons and their couplings from density-functional perturbation theory. It leaves out thermal expansion, anharmonicity, defects, and scattering by other electrons or by spins. A mean resistivity is that of the mean conductivity. A mean free path is the Fermi surface's ρλ over the resistivity, unless it's weighted by the current.", "lab_check": "This method missed its lab check. At room temperature the main method differed from the measured phonon-limited resistivities of 10 compounds by a factor of 1.6 on average (7 too low). Studies of one compound can differ by 70%. It differed from 16 less certain values, most of which include defects' resistance, by a factor of 1.9 on average (15 too low).", "conventional_cell_by_method": {"r²SCAN": {"a_A": 4.9036, "c_A": 26.2122}, "PBEsol": {"a_A": 4.9119, "c_A": 26.1461}, "RPBE": {"a_A": 4.98, "c_A": 26.4585}}, "primitive_cell_in_r²SCAN": {"vectors_A": [[2.4518, 1.4155, 8.7374], [-2.4518, 1.4155, 8.7374], [0.0, -2.8311, 8.7374]], "fractional_sites": [["Al", 0.169, 0.169, 0.169], ["Al", 0.4063, 0.0937, 0.75], ["Al", 0.5937, 0.9063, 0.25], ["Al", 0.331, 0.331, 0.331], ["Al", 0.25, 0.5937, 0.9063], ["Al", 0.831, 0.831, 0.831], ["Al", 0.75, 0.4063, 0.0937], ["Al", 0.669, 0.669, 0.669], ["Al", 0.9063, 0.25, 0.5937], ["Al", 0.0937, 0.75, 0.4063], ["Mo", 0.0, 0.0, 0.0], ["Mo", 0.5, 0.5, 0.5]]}, "by_method": {"r²SCAN": {"resistivity_uohm_cm": {"295 K": {"along a": 20.1, "along c": 20.0, "mean": 20.1}, "373 K": {"along a": 26.2, "along c": 26.1, "mean": 26.2}, "673 K": {"along a": 47.5, "along c": 47.2, "mean": 47.4}}, "at_295_K": {"mean_free_path_nm": {"along a": 11.1, "along c": 9.85}, "current_weighted_mean_free_path_nm": {"along a": 12.0, "along c": 11.6}}, "on_the_0_K_Fermi_surface": {"electron_phonon_coupling": 0.308, "transport_coupling": {"along a": 0.305, "along c": 0.345}, "log_mean_phonon_meV": 27.5, "squared_plasma_energy_eV2": {"along a": 15.0, "along c": 17.3}}}, "PBEsol": {"resistivity_uohm_cm": {"295 K": {"along a": 20.2, "along c": 20.0, "mean": 20.1}, "373 K": {"along a": 26.3, "along c": 26.0, "mean": 26.2}, "673 K": {"along a": 47.7, "along c": 47.1, "mean": 47.5}}, "at_295_K": {"mean_free_path_nm": {"along a": 11.1, "along c": 9.81}, "current_weighted_mean_free_path_nm": {"along a": 12.1, "along c": 11.5}}, "on_the_0_K_Fermi_surface": {"electron_phonon_coupling": 0.301, "transport_coupling": {"along a": 0.298, "along c": 0.337}, "log_mean_phonon_meV": 26.8, "squared_plasma_energy_eV2": {"along a": 14.4, "along c": 16.7}}}, "RPBE": {"resistivity_uohm_cm": {"295 K": {"along a": 22.2, "along c": 22.1, "mean": 22.1}, "373 K": {"along a": 28.7, "along c": 28.6, "mean": 28.7}, "673 K": {"along a": 52.0, "along c": 51.6, "mean": 51.8}}, "at_295_K": {"mean_free_path_nm": {"along a": 10.4, "along c": 9.15}, "current_weighted_mean_free_path_nm": {"along a": 11.3, "along c": 10.7}}, "on_the_0_K_Fermi_surface": {"electron_phonon_coupling": 0.314, "transport_coupling": {"along a": 0.312, "along c": 0.352}, "log_mean_phonon_meV": 25.7, "squared_plasma_energy_eV2": {"along a": 13.7, "along c": 15.8}}}, "r²SCAN with spin–orbit coupling": {"resistivity_uohm_cm": {"295 K": {"along a": 20.1, "along c": 20.0, "mean": 20.1}, "373 K": {"along a": 26.3, "along c": 26.1, "mean": 26.2}, "673 K": {"along a": 47.6, "along c": 47.3, "mean": 47.5}}, "at_295_K": {"mean_free_path_nm": {"along a": 11.1, "along c": 9.84}, "current_weighted_mean_free_path_nm": {"along a": 12.0, "along c": 11.5}}, "on_the_0_K_Fermi_surface": {"electron_phonon_coupling": 0.308, "transport_coupling": {"along a": 0.305, "along c": 0.344}, "log_mean_phonon_meV": 27.5, "squared_plasma_energy_eV2": {"along a": 15.0, "along c": 17.3}}}}, "mean_resistivity_at_295_K": {"range_across_methods_as_percent_of_their_mean": 10.0, "over_copper's_in_the_same_functional": {"r²SCAN": 12.1, "PBEsol": 12.4, "RPBE": 11.9, "r²SCAN with spin–orbit coupling": 12.1}}, "convergence_in_r²SCAN_at_295_K": {"meshes": {"electrons": [15, 15, 15], "phonons": [3, 3, 3], "scattering": [16, 16, 16]}, "compared_with": "only a scattering mesh of half the divisions", "largest_change_of_the_resistivity_along_an_axis_percent": -0.1}, "run_times": ["r²SCAN relaxation of the crystal, with a search for lower electronic states, in the DFT code (12 atoms): 167 s on 16 vCPUs (AMD EPYC).", "PBEsol relaxation of the crystal, with a search for lower electronic states, in the DFT code (12 atoms): 157 s on 32 vCPUs (AMD EPYC).", "RPBE relaxation of the crystal, with a search for lower electronic states, in the DFT code (12 atoms): 96 s on 32 vCPUs (AMD EPYC).", "r²SCAN phonons and phonon-limited resistivity, in the DFT code, 2 runs (12 atoms): 2,527 to 3,651 s each on 32 vCPUs (AMD EPYC).", "PBEsol phonons and phonon-limited resistivity, in the DFT code, 2 runs (12 atoms): 1,780 to 2,734 s each on 32 vCPUs (AMD EPYC).", "RPBE phonons and phonon-limited resistivity, in the DFT code, 2 runs (12 atoms): 2,308 to 5,346 s each on 32 vCPUs (AMD EPYC, Intel Xeon).", "phonons and phonon-limited resistivity in the DFT code, with no result as it passed its time limit, 2 runs: 18,004 s each on 32 vCPUs (AMD EPYC).", "r²SCAN with spin–orbit coupling phonons and phonon-limited resistivity, in the DFT code, 2 runs (12 atoms): 629 to 657 s each on one H200."]}